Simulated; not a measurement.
{"formula": "BaPbSi2O6", "space_group": "Cmcm", "property": "refractive index and optical absorption", "method": {"name": "r²SCAN with spin–orbit coupling, by independent particles, with the shift that would give HSE06's gap without the coupling, and without excitons, local fields or phonons", "program": "dft", "known_error": "In our tests it missed 15 measured gaps of compounds of Tl, Pb or Bi by 0.4 eV on average, mostly too low, and eight refractive indices were 4% too high."}, "notes": ["Each transition is smeared by 0.1 eV, which limits how well an onset is placed.", "The remaining notes are on the crystal's structure and ground state.", "The gap in r²SCAN is typically 20 to 30% too narrow, by our tests.", "With spin–orbit coupling a gap in r²SCAN is usually too narrow, so it needn't be nearer the real one than the gap without."], "values": {"refractive_index_at_long_wavelengths": 1.78, "electronic_permittivity": 3.16, "refractive_index_at_589_nm": 1.81, "refractive_index_at_589_nm_by_polarisation": {"along a": 1.82, "along b": 1.78, "along c": 1.82}, "birefringence_at_long_wavelengths": 0.039, "birefringence_at_589_nm": 0.042, "abbe_number": 38, "onset_of_direct_absorption_at_1_per_μm_eV": 5.42, "onset_above_band_gap_eV": 0.49, "onset_of_direct_absorption_at_10_per_μm_eV": 5.59, "direct_absorption_at_589_nm_per_μm": 0, "efficiency_of_an_ideal_solar_cell_0.5_μm_thick_by_direct_absorption_percent": 0.0}, "structure": {"cell": {"a": 5.527, "b": 15.481, "c": 7.326}, "sites": [["Ba", "4c", 0, 0.281, 0.25], ["Pb", "4c", 0, 0.5743, 0.25], ["Si", "8f", 0, 0.1043, 0.5298], ["O", "4a", 0, 0, 0], ["O", "4c", 0, 0.876, 0.25], ["O", "16h", 0.2422, 0.1476, 0.0504]], "relaxed_in": "r²SCAN", "starting_structure": "a measured one from the Crystallography Open Database"}, "ground_state": {"method": "r²SCAN", "program": "dft", "energy_above_hull_meV_per_atom": 0, "magnetic_order": "none"}, "notes_on_the_results": {"notes": ["Every transition is moved up by 1.00 eV, which without the coupling would make the least direct gap 5.61 eV, as in HSE06. The coupling narrows r²SCAN's least direct gap by 0.18 eV, to 4.42 eV, which the shift makes 5.42 eV. It narrows r²SCAN's band gap by 0.21 eV, and the same change turns the 5.14 eV in HSE06 into 4.93 eV.", "The polarisations' onsets lie close together: their spread, from where one reaches 1 per μm to where all do, is 0.02 eV.", "Up to 12 eV, the mean ε₂, smoothed, has peaks of 3.3 at 5.9 eV, 2.7 at 6.9 eV, 2.6 at 7.8 eV and 3.0 at 10.3 eV.", "Without the coupling, by the same functional and shift, absorption would reach 1 per μm at 5.77 eV, which is 0.63 eV above its band gap of 5.14 eV; the spread between polarisations would be 0.10 eV; the index at 589 nm would be 1.80; the Abbe number would be 40.6; a film's efficiency would be 0.0%."]}, "run_times": {"this_property": ["r²SCAN single point (20 atoms, 36 k-points): 9 s on 4 vCPUs (AMD EPYC).", "HSE06 single point with band energies (20 atoms, 36 k-points, bands at 6 k-points): 37 s on 16 vCPUs (AMD EPYC).", "r²SCAN+SOC single point with band energies (20 atoms, 36 k-points, with a search for the band edges over many further k-points): 27 s on 16 vCPUs (AMD EPYC).", "r²SCAN+SOC single point with independent-particle optics (20 atoms, 72 k-points, 1,944-point k-mesh for the optics, 150 empty bands): 33 min on 32 vCPUs (AMD EPYC).", "r²SCAN single point with independent-particle optics (20 atoms, 72 k-points, 1,944-point k-mesh for the optics, 75 empty bands): 3.3 min on 16 vCPUs (AMD EPYC).", "r²SCAN single point with independent-particle optics (20 atoms, 48 k-points, 75 empty bands): 13 min on 4 vCPUs (AMD EPYC).", "Together these used 19 vCPU-hours."]}}